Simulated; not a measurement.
{"formula": "Na2CoU2(C2O4)6·4H2O", "space_group": "P-1", "property": "effective masses", "method": {"name": "r²SCAN+U without spin–orbit coupling or phonons, as the bare bands' conductivity masses, averaged over each edge's carriers at 300 K", "program": "The DFT code and BoltzTraP2 26.3.1"}, "notes": ["A carrier's mass is the harmonic mean over directions.", "The distance to the next band is the least at one k-point, among the states within 0.1 eV of the edge.", "A density-of-states mass is that of one band with both spins which would hold as many carriers.", "The moments are held in their order, which a real crystal may have lost at 300 K. Another order, even of nearly the same energy, can halve or double a heavy mass.", "Values are capped at 50 mₑ. A heavier mass is only rough, and the interpolation's noise can make it far too light.", "These masses can depend strongly on the U, and with the same U two codes differed by a quarter in one of our tests. Real carriers in such a crystal may hop as small polarons, which are left out.", "In reality an actinide's 5f bands are much changed by spin–orbit coupling and by correlation, which are left out, so the figures for any edge that is made of them are only a rough guide.", "Coordinates of k are in the reciprocal axes of the conventional cell.", "The remaining notes are on the crystal's structure and ground state.", "The ground state's moments on uranium are the spins alone, without the orbital moments that spin–orbit coupling brings. The real moments on uranium, and their order, may be quite different, or they may vanish.", "In our tests on oxides, the gap in r²SCAN with a U missed measured ones by 0.5 eV on average, and was about as often too wide as too narrow.", "With spin–orbit coupling a gap in r²SCAN+U is usually too narrow, so it needn't be nearer the real one than the gap without.", "r²SCAN+U can choose the wrong magnetic order, or give one to a crystal that really has none."], "caution": "Some of these results are doubtful; see the notes after them.", "values": {"electron_mass_mₑ": "over 50", "electron_masses_by_direction_mₑ": {"at 4° from [1−10]": "over 50", "at 16° from [110]": "over 50", "at 6° from the normal to the ab plane": "over 50"}, "electron_density_of_states_mass_mₑ": 13, "effective_density_of_conduction_states_at_300_K_per_cm3": 1.1e+21, "conduction_bottom_at": "zone-boundary point k = (0, 0, 0.5)", "distance_to_the_next_conduction_band_of_its_spin_eV": 0.0, "distance_to_the_conduction_bottom_of_the_other_spin_eV": 0.81, "hole_mass_mₑ": 16, "hole_masses_by_direction_mₑ": {"at 3° from a": 6.2, "at 11° from the normal to the ac plane": "over 50", "at 11° from c": "over 50"}, "hole_density_of_states_mass_mₑ": 7.1, "effective_density_of_valence_states_at_300_K_per_cm3": 4.8e+20, "valence_top_at": "zone-boundary point k = (0.5, 0.5, 0.5)", "distance_to_the_next_valence_band_of_its_spin_eV": 0.01, "distance_to_the_valence_top_of_the_other_spin_eV": 0.73}, "structure": {"cell": {"a": 6.458, "b": 7.827, "c": 12.785, "alpha": 76.56, "beta": 85.22, "gamma": 68.55}, "sites": [["Na", "2i", 0.2537, 0.8292, 0.2876], ["Co", "1a", 0, 0, 0], ["U", "2i", 0.2644, 0.3327, 0.3029], ["H", "2i", 0.1484, 0.1998, 0.8294], ["H", "2i", 0.2523, 0.989, 0.8186], ["H", "2i", 0.3205, 0.0512, 0.097], ["H", "2i", 0.4188, 0.8456, 0.0754], ["C", "2i", 0.0253, 0.5905, 0.4787], ["C", "2i", 0.1885, 0.7591, 0.7272], ["C", "2i", 0.1963, 0.589, 0.0597], ["C", "2i", 0.282, 0.5528, 0.7197], ["C", "2i", 0.3079, 0.3869, 0.0414], ["C", "2i", 0.4724, 0.9306, 0.4751], ["O", "2i", 0.0188, 0.1629, 0.2709], ["O", "2i", 0.0443, 0.2847, 0.4682], ["O", "2i", 0.1349, 0.5977, 0.3927], ["O", "2i", 0.1346, 0.7237, 0.9814], ["O", "2i", 0.1449, 0.4732, 0.7228], ["O", "2i", 0.1996, 0.071, 0.8702], ["O", "2i", 0.1757, 0.5992, 0.1577], ["O", "2i", 0.2848, 0.9391, 0.099], ["O", "2i", 0.3277, 0.2605, 0.1284], ["O", "2i", 0.3283, 0.8343, 0.7319], ["O", "2i", 0.3683, 0.3593, 0.9513], ["O", "2i", 0.3875, 0.9947, 0.3822], ["O", "2i", 0.4861, 0.2324, 0.4708], ["O", "2i", 0.4892, 0.4806, 0.7114]], "relaxed_in": "r²SCAN+U (U = 2.3 eV on Co and 1 eV on uranium)", "starting_structure": "a measured one from the Crystallography Open Database"}, "ground_state": {"method": "r²SCAN+U", "program": "dft", "energy_above_hull_meV_per_atom": 46, "magnetic_order": "ferromagnetic", "kind_of_order_is_decided_in_this_method": false}, "notes_on_the_results": {"notes": ["Electrons, whose edge lies at the zone-boundary point k = (0, 0, 0.5): 55 mₑ at 4° from [1−10], 260 at 16° from [110] and 560 at 6° from the normal to the ab plane, with a harmonic mean of 120. Their density-of-states mass, that of one band with both spins which would hold as many carriers as all their valleys do, is 12.8 mₑ. At the edge's own wavevector, the next band of its spin lies 0.05 eV higher. Among the states within 0.1 eV of the edge, that vertical distance falls to zero. The other spin's edge lies about 0.81 eV higher.", "Holes, whose edge lies at the zone-boundary point k = (0.5, 0.5, 0.5): 6.16 mₑ at 3° from a, 62 at 11° from the normal to the ac plane and 220 at 11° from c, with a harmonic mean of 16.4. Their density-of-states mass, that of one band with both spins which would hold as many carriers as all their valleys do, is 7.12 mₑ. At the edge's own wavevector, the next band of its spin lies 0.07 eV lower. Among the states within 0.1 eV of the edge, that vertical distance falls to about 0.01 eV. The other spin's edge lies about 0.73 eV lower.", "HSE06 puts the conduction bottom at zone-boundary point k = (0.5, 0.5, 0.5), so the electrons' masses may differ from these.", "The gap of these bands, 1.76 eV, is well under HSE06's, 3.25, so their edges may be other states than the real ones, or have other shapes.", "A check of the slopes at some points suggests that the interpolation makes the electrons about 11% too heavy.", "The remaining notes are on the crystal's structure and ground state.", "The magnetic order is undecided, since the lowest states are too close to rank with confidence.", "The gap depends on the order: in r²SCAN+U and on the same k-points, another state, with opposed spins and no net moment, has a gap that is 0.09 eV wider.", "The ground state's band edges weren't searched for again with spin–orbit coupling, so its gap with that may be too wide."], "on_the_method": {"known_error": "We have no test on magnets or on bands as narrow as its electrons' and holes', whose masses depend strongly on the functional and the U, and whose real carriers often hop as small polarons."}}, "run_times": {"this_property": ["r²SCAN+U single point with band energies, 4 runs (53 atoms, 90 k-points, spin-polarised): from 5.0 min (bands at 53 k-points) to 8.7 min (bands at 320 k-points) on 16 vCPUs (AMD EPYC), summing to 28 min.", "BoltzTraP2, band interpolation and Boltzmann transport (53 atoms, 10 bands, 115 irreducible k-points): 3 s on 4 vCPUs (AMD EPYC).", "Together these used 7.6 vCPU-hours."]}}